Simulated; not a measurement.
{"subject": "A step of wet etching: the Ga–O bond of Ga(OH)₂(H₂O)–OSn(OH)₃, attacked in water by H₃PO₄, with 3 further water molecules", "context": "The cluster is a free molecule that stands for one site of an oxide of In, Ga, Zn or Sn, such as IGZO or ITO, with no lattice to hold it. A metal starts with at most four neighbours here, fewer than it has in many solids, and so may react far more easily than its film. Its levels include its uptake of water, which is taken to be fast, so they aren't like for like with a nonmetal's. It can take up only the case's own few waters, which it shares with any second metal, so it may still have too few. The etchant is met in hot phosphoric acid. Clusters and etchants are crossed systematically, so this needn't be a workable etch, and one step's rate isn't a film's etch rate.", "cluster_smiles": "[OH][Sn]([OH])([OH])[O:2][Ga:1]([OH])([OH])<-[OH2]", "etchant_smiles": "[OH:3]P(O)(O)=O", "numbered_atoms": "1 is the centre, 2 leaves it, and 3 or an atom like it attacks. Protons on N, O, S and halogens are free to move, so the names are of the starting forms.", "total_charge": 0, "method": {"search": "A learned potential (OrbMol-v2), with a correction for the solvent that we fitted to DFT, searched at random for the complexes, intermediates and saddles, with protons passing directly or by way of the other molecules. It kept only paths on which the named etchant breaks the named bond, though a water may bind the centre too, and which leave the cluster's other bonds whole. So an attack by another of the molecules, on another bond or on a capping group may be faster. It also left out structures with a further bridge to a metal, which can be much lower. Most of that search ran on a quicker network that we taught to copy the potential, which then refined the lowest. A second search tried more of the waters on each metal, and other ways of sharing them and their protons, at the minima and saddles of the likelier paths, and a third did so again at those that then seemed to decide the barrier. DFT converged those that seemed clearly lower, and ωB97M-V chose among them. B3LYP-D4 binds each of a metal's ligands about 10 kJ/mol more weakly than ωB97M-V. That, and its liking for H₃O⁺, were then allowed for in choosing those forms, the paths and the side wells. All structures are closed shells, so no path by way of radicals, or of the solid's own electrons and holes, was searched.", "structures_and_vibrations": "B3LYP-D4 in PySCF, in a C-PCM continuum of water with SMD's radii (but at least 2 Å for metals), then converged the lowest candidates, followed each saddle downhill to both its ends by relaxations in short steps, and gave the vibrations, by differences of its forces. Its basis is def2-SVP on H to F, and def2-TZVP on heavier atoms without the main groups' f functions, with diffuse functions on N, chalcogens and halogens. Every structure, vibration and energy here is from DFT or beyond. ", "energies": "Final energies are single points by PySCF, in the def2-TZVPD basis with density fitting, in SMD's continuum of water at 25 °C, with SMD18's radii for Br and I and at least 2 Å for each metal. Elements past Kr have def2's scalar-relativistic core potentials, and there is no other relativity, no spin–orbit coupling and no counterpoise correction. The second continuum is C-PCM, with 1.2 times the van der Waals radii (1.32 Å for H, and at least 2.4 Å for metals) and no surface tensions. The values in a vacuum are on the same structures. There most ions with two or more negative charges don't bind their last electrons, which only the basis holds in. CCSD(T) is a composite estimate of its basis limit in a vacuum, with ωB97M-V's solvation energy added: Hartree–Fock in quadruple zeta, MP2's correlation extrapolated from triple and quadruple zeta (both by PySCF), and Psi4's DLPNO-CCSD(T) less its local MP2 in triple zeta, with its normal cut-offs, but for a tight one on pairs and looser ones on triples. The bases are jun-cc-pV(n+d)Z for H, B to F and Al to Cl, cc-pwCVnZ for the d block, and aug-cc-pwCVnZ less its highest diffuse shell for the heavier p block, with core potentials from Cu on. The d block's outer cores and the heavier p block's d shells are correlated, and other cores are frozen. On 14 small reactions of ours, the local approximation was 0.014 eV (0.6% of their mean size) from canonical CCSD(T) on average, and at most 0.04 eV (3%), and bound every complex a little too weakly.", "charges_and_bond_orders": "Charges, Wiberg's bond orders (both in intrinsic atomic orbitals) and frontier levels are ωB97M-V's in SMD. Atoms are numbered by their lines in that point's own structure, and angles are in degrees.", "free_energies": "A free energy adds to each method's energy the zero-point and thermal terms of a rigid rotor and harmonic oscillator, with Grimme's free-rotor entropy for soft modes, at 1 mol/L. Each state is the lowest arrangement that was found for it, with no symmetry number or entropy of conformers, so values are for one bond. Changes of conformer and of hydrogen bonds, the moves of protons away from an intermediate's centre or within the reactants' and products' complexes, and a metal's uptake of water are all taken to be fast.", "barriers_and_rates": "The barrier is the largest rise in free energy along the path, from the separate reactants, their complex, or any intermediate that is reached before that rise's top. B3LYP-D4, with estimated thermal terms, judges which minima off the path are so reached. But where such a minimum seemed deep enough to raise the barrier, and its way in lay within about 30 kJ/mol of that top, ωB97M-V at 25 °C settles it for all methods. Every method's barrier is along the path that is lowest by ωB97M-V, which needn't be its own lowest. Rates are Eyring's, with no tunnelling or recrossing. The continuum is that of pure water at 25 °C at every temperature, which is a rough stand-in for a hot or concentrated bath, and its own entropy is counted in the energy. Bringing molecules together costs a gas's entropy here, so a barrier from the separate reactants probably grows too fast with temperature, by roughly 15 kJ/mol in 100 K, and these rates give no reliable activation energy."}, "known_errors": "These calculations missed their check against measurements, in every method. On 31 measured rates of molecules in water, ωB97M-V's barriers are 13 kJ/mol (17%) off on average, which is over a hundredfold in rate. It orders 49 of 53 clearly different pairs of molecules' rates rightly, but its differences are about as far off as the measured ones are large. Against 19 etch rates of Si, Ge and their compounds, each taken as one site's barrier, it's 27 kJ/mol (30%) off, and orders only 16 of 21 clear pairs rightly, so it doesn't predict selectivities. Its 22 activation energies are 30 kJ/mol (51%) too low on average. No molecule tested an oxidation, fluoride's attack on Si, or any bond of Si or Ge but Si–O, and nothing tested HfO₂, ZrO₂, a low-k film or any III–V compound but AlN. For metals, ωB97M-V's barriers are 15 kJ/mol (29%) too low on average for eight exchanges on dissolved Al and Ga. Against nine etch rates of metals' oxides they are 44 (54%) too low, and order only 8 of 14 clear pairs rightly. In our own tests, three new searches in place of the one, with an earlier and less thorough way of following them up, moved 102 barriers by 4 kJ/mol (6%) on average, 13 of them by over 10, and by at most 26. Converging and vibrating the structures again in a triple-zeta basis on every atom moved 21 smaller cases' barriers by 1.2 kJ/mol (1.4%) on average, and by at most 4. The forces leave out the grid's response. Adding it, on a finer grid, moved 34 structures' free energies by 0.3 kJ/mol on average (0.4% of a typical barrier), and by at most 3.", "separate_reactants": {"about": "The zero of every level is the cluster alone at 1 mol/L, and the etchant together with its waters at 1 mol/L, each in the continuum. Its metal has taken up no more water there, so the other levels include any that it then binds.", "cluster": {"centre": "Ga2", "centre's_charge": 1.39, "centre's_neighbours": [{"atoms": "Ga2–O5", "group": "O(Sn), which leaves", "length_ang": 1.844, "bond_order": 0.67, "charge": -1.02, "hydrogen_bonds_accepted": 0}, {"atoms": "Ga2–O1", "group": "OH", "length_ang": 1.831, "bond_order": 0.7, "charge": -0.94, "hydrogen_bonds_accepted": 0, "angle_from_the_leaving_atom": 111}, {"atoms": "Ga2–O3", "group": "OH", "length_ang": 1.832, "bond_order": 0.7, "charge": -0.94, "hydrogen_bonds_accepted": 0, "angle_from_the_leaving_atom": 116}, {"atoms": "Ga2–O4", "group": "OH₂", "length_ang": 2.006, "bond_order": 0.39, "charge": -0.7, "hydrogen_bonds_accepted": 0, "angle_from_the_leaving_atom": 103}], "highest_filled_eV": -10.922, "lowest_empty_eV": -0.224}, "etchant_with_its_waters": {"molecules": "H₃PO₄ + 3 H₂O", "highest_filled_eV": -11.023, "imaginary_modes_counted_as_real_per_cm": ["14i"]}}, "mechanism": "binding first: the metal takes a new group, beside its waters or in place of one, and the bond breaks afterwards", "lowest_path_found": [{"point": "the reactants' complex", "molecules": "GaSnH₁₄O₁₀⁺ + H₂PO₄⁻", "free_energy_at_25_C_kJ_per_mol": {"ωB97M-V": -85.8, "PBE0-D3(BJ)": -75.7, "r²SCAN-D4": -99.2, "LC-ωPBE-D3(BJ)": -80.7, "ωB97M-V in C-PCM": -91.7}, "energy_without_thermal_terms_by_ωB97M-V_kJ_per_mol": -179.1, "centre": "Ga6", "centre's_charge": 1.36, "centre's_neighbours": [{"atoms": "Ga6–O5", "group": "OH(Sn), which leaves", "length_ang": 1.928, "bond_order": 0.48, "charge": -0.83, "hydrogen_bonds_accepted": 0}, {"atoms": "Ga6–O7", "group": "OH", "length_ang": 1.835, "bond_order": 0.73, "charge": -0.92, "hydrogen_bonds_accepted": 0, "angle_from_the_leaving_atom": 126}, {"atoms": "Ga6–O8", "group": "OH₂", "length_ang": 2.078, "bond_order": 0.35, "charge": -0.7, "hydrogen_bonds_accepted": 0, "angle_from_the_leaving_atom": 85}, {"atoms": "Ga6–O9", "group": "OH", "length_ang": 1.88, "bond_order": 0.56, "charge": -0.83, "hydrogen_bonds_accepted": 2, "angle_from_the_leaving_atom": 107}, {"atoms": "Ga6–O17", "group": "OH₂", "length_ang": 2.073, "bond_order": 0.36, "charge": -0.71, "hydrogen_bonds_accepted": 0, "angle_from_the_leaving_atom": 88}]}, {"point": "saddle 1", "what": "Between the two ends of its descents, Ga6–O13 forms and H20 moves from O4 to O8.", "unstable_mode_per_cm": "82i", "that_mode_mostly_changes": ["Ga6–O13"], "free_energy_at_25_C_kJ_per_mol": {"ωB97M-V": -67.5, "PBE0-D3(BJ)": -59.3, "r²SCAN-D4": -79.3, "LC-ωPBE-D3(BJ)": -64.7, "ωB97M-V in C-PCM": -67.3}, "energy_without_thermal_terms_by_ωB97M-V_kJ_per_mol": -154.9, "centre": "Ga6", "centre's_charge": 1.37, "centre's_neighbours": [{"atoms": "Ga6–O5", "group": "OH(Sn), which leaves", "length_ang": 1.9, "bond_order": 0.51, "charge": -0.83, "hydrogen_bonds_accepted": 0}, {"atoms": "Ga6–O7", "group": "OH", "length_ang": 1.818, "bond_order": 0.74, "charge": -0.92, "hydrogen_bonds_accepted": 0, "angle_from_the_leaving_atom": 119}, {"atoms": "Ga6–O8", "group": "OH", "length_ang": 1.867, "bond_order": 0.61, "charge": -0.86, "hydrogen_bonds_accepted": 1, "angle_from_the_leaving_atom": 96}, {"atoms": "Ga6–O9", "group": "OH₂", "length_ang": 1.945, "bond_order": 0.45, "charge": -0.71, "hydrogen_bonds_accepted": 0, "angle_from_the_leaving_atom": 112}, {"atoms": "Ga6–O13", "group": "O(P)", "length_ang": 2.669, "bond_order": 0.15, "charge": -1.05, "hydrogen_bonds_accepted": 0, "angle_from_the_leaving_atom": 71}], "other_changing_bonds": [{"atoms": "O4–H20", "length_ang": 1.036, "bond_order": 0.64}, {"atoms": "O8–H20", "length_ang": 1.51, "bond_order": 0.19}]}, {"point": "intermediate 1", "what": "an intermediate with the bond whole, and a new group other than water on the metal", "molecules": "GaSnH₁₄PO₁₃ + H₂O", "free_energy_at_25_C_kJ_per_mol": {"ωB97M-V": -92.5, "PBE0-D3(BJ)": -81.2, "r²SCAN-D4": -104.9, "LC-ωPBE-D3(BJ)": -87.6, "ωB97M-V in C-PCM": -87.6}, "energy_without_thermal_terms_by_ωB97M-V_kJ_per_mol": -191.4, "centre": "Ga6", "centre's_charge": 1.35, "centre's_neighbours": [{"atoms": "Ga6–O5", "group": "OH(Sn), which leaves", "length_ang": 1.934, "bond_order": 0.47, "charge": -0.82, "hydrogen_bonds_accepted": 0}, {"atoms": "Ga6–O7", "group": "OH", "length_ang": 1.833, "bond_order": 0.72, "charge": -0.93, "hydrogen_bonds_accepted": 0, "angle_from_the_leaving_atom": 125}, {"atoms": "Ga6–O8", "group": "OH₂", "length_ang": 2.059, "bond_order": 0.36, "charge": -0.7, "hydrogen_bonds_accepted": 0, "angle_from_the_leaving_atom": 84}, {"atoms": "Ga6–O9", "group": "OH₂", "length_ang": 1.972, "bond_order": 0.43, "charge": -0.7, "hydrogen_bonds_accepted": 0, "angle_from_the_leaving_atom": 114}, {"atoms": "Ga6–O13", "group": "O(P)", "length_ang": 1.958, "bond_order": 0.49, "charge": -0.99, "hydrogen_bonds_accepted": 0, "angle_from_the_leaving_atom": 91}]}, {"point": "held point 1", "what": "No lower saddle was found for this part, in which Ga6–O5 breaks. In its place this is the structure relaxed with O5–Ga6 held apart, from which DFT falls to the bonded side when it's let go.", "force_left_on_that_bond_eV_per_ang": 0.05, "free_energy_at_25_C_kJ_per_mol": {"ωB97M-V": -50.0, "PBE0-D3(BJ)": -52.6, "r²SCAN-D4": -64.2, "LC-ωPBE-D3(BJ)": -52.1, "ωB97M-V in C-PCM": -56.7}, "energy_without_thermal_terms_by_ωB97M-V_kJ_per_mol": -133.7, "centre": "Ga6", "centre's_charge": 1.4, "centre's_neighbours": [{"atoms": "Ga6–O5", "group": "OH(Sn), which leaves", "length_ang": 3.478, "bond_order": 0.04, "charge": -0.91, "hydrogen_bonds_accepted": 0}, {"atoms": "Ga6–O7", "group": "OH", "length_ang": 1.832, "bond_order": 0.68, "charge": -0.89, "hydrogen_bonds_accepted": 1, "angle_from_the_leaving_atom": 77}, {"atoms": "Ga6–O8", "group": "OH₂", "length_ang": 1.932, "bond_order": 0.48, "charge": -0.71, "hydrogen_bonds_accepted": 0, "angle_from_the_leaving_atom": 169}, {"atoms": "Ga6–O9", "group": "OH", "length_ang": 1.841, "bond_order": 0.66, "charge": -0.85, "hydrogen_bonds_accepted": 1, "angle_from_the_leaving_atom": 80}, {"atoms": "Ga6–O13", "group": "O(P)", "length_ang": 1.861, "bond_order": 0.55, "charge": -0.97, "hydrogen_bonds_accepted": 0, "angle_from_the_leaving_atom": 67}]}, {"point": "the products' complex", "molecules": "GaH₅PO₇⁻ + SnH₉O₆⁺ + H₂O", "free_energy_at_25_C_kJ_per_mol": {"ωB97M-V": -82.4, "PBE0-D3(BJ)": -82.5, "r²SCAN-D4": -98.8, "LC-ωPBE-D3(BJ)": -84.5, "ωB97M-V in C-PCM": -85.4}, "energy_without_thermal_terms_by_ωB97M-V_kJ_per_mol": -168.6, "centre": "Ga6", "centre's_charge": 1.41, "centre's_neighbours": [{"atoms": "Ga6–O5", "group": "OH(Sn), which leaves", "length_ang": 3.721, "bond_order": 0, "charge": -0.86, "hydrogen_bonds_accepted": 1}, {"atoms": "Ga6–O7", "group": "OH", "length_ang": 1.858, "bond_order": 0.61, "charge": -0.84, "hydrogen_bonds_accepted": 2}, {"atoms": "Ga6–O8", "group": "OH", "length_ang": 1.817, "bond_order": 0.75, "charge": -0.92, "hydrogen_bonds_accepted": 0}, {"atoms": "Ga6–O9", "group": "OH₂", "length_ang": 1.935, "bond_order": 0.46, "charge": -0.73, "hydrogen_bonds_accepted": 0}, {"atoms": "Ga6–O13", "group": "O(P)", "length_ang": 1.873, "bond_order": 0.57, "charge": -0.98, "hydrogen_bonds_accepted": 0}]}], "barrier": {"at_25_C_kJ_per_mol": {"ωB97M-V": 42.5, "PBE0-D3(BJ)": 28.7, "r²SCAN-D4": 40.7, "LC-ωPBE-D3(BJ)": 35.5, "ωB97M-V in C-PCM": 35.0}, "range_over_the_methods_kJ_per_mol": 13.8, "that_range_as_percent_of_ωB97M-V's_barrier": 32, "by_ωB97M-V_it_runs": "from intermediate 1 to held point 1", "its_parts_by_ωB97M-V_kJ_per_mol": {"energy_in_a_vacuum": 31.6, "the_continuum": 26.2, "zero_point_energy": -11.8, "thermal_enthalpy": 1.0, "minus_T_times_entropy": -4.4}, "the_same_rise_by_the_structures'_B3LYP-D4_kJ_per_mol": 33.6}, "rates": [{"celsius": 25, "barrier_by_ωB97M-V_kJ_per_mol": 42.5, "log10_of_the_rate_per_second_with_1_mol_per_L_of_etchant": {"ωB97M-V": 5.3, "PBE0-D3(BJ)": 7.8, "r²SCAN-D4": 5.7, "LC-ωPBE-D3(BJ)": 6.6, "ωB97M-V in C-PCM": 6.7}}, {"celsius": 80, "barrier_by_ωB97M-V_kJ_per_mol": 42.4, "log10_of_the_rate_per_second_with_1_mol_per_L_of_etchant": {"ωB97M-V": 6.6, "PBE0-D3(BJ)": 8.6, "r²SCAN-D4": 6.9, "LC-ωPBE-D3(BJ)": 7.6, "ωB97M-V in C-PCM": 7.7}}, {"celsius": 160, "barrier_by_ωB97M-V_kJ_per_mol": 42.5, "log10_of_the_rate_per_second_with_1_mol_per_L_of_etchant": {"ωB97M-V": 7.8, "PBE0-D3(BJ)": 9.5, "r²SCAN-D4": 8.1, "LC-ωPBE-D3(BJ)": 8.7, "ωB97M-V in C-PCM": 8.7}}], "net_reaction": {"about": "That bond's reaction with the neutral reagent, between separate molecules in the continuum with no explicit water, each at 1 mol/L but for water, which is pure. Against eight measured equilibria, ωB97M-V's net reactions are 28 kJ/mol (109%) too favourable for the four in which HF replaces a borate's OH, and 6 (47%) off on average for the rest.", "smiles": "O=P(O)(O)O + [OH][Ga]([OH])(<-[OH2])[O][Sn]([OH])([OH])[OH] >> O=P(O)(O)[O][Ga]([OH])([OH])<-[OH2] + [OH][Sn]([OH])([OH])[OH]", "free_energy_at_25_C_kJ_per_mol": {"ωB97M-V": -38.0, "PBE0-D3(BJ)": -38.3, "r²SCAN-D4": -36.0, "LC-ωPBE-D3(BJ)": -39.0, "CCSD(T)": -35.4, "ωB97M-V in C-PCM": -37.5}, "energy_without_thermal_terms_by_ωB97M-V_kJ_per_mol": -29.0}, "starts_in_the_search": 11105, "doubts": ["Some of these results are doubtful; see the notes after them."], "series": ["Ga(OH)₂(H₂O) bound to a metal through O, in which what changes is the group that leaves", "Ga(OH)₂(H₂O)–OSn(OH)₃ with each etchant"], "structures_ang": {"the separate cluster": ["O -2.381 1.336 1.273", "Ga -0.571 1.055 1.256", "O 0.352 1.972 2.545", "O -0.323 -0.885 1.705", "O 0.093 1.187 -0.459", "Sn 0.499 -0.240 -1.719", "O -0.702 -0.440 -3.279", "O 2.225 -0.021 -2.659", "O 0.503 -1.881 -0.553", "H -2.714 1.474 2.173", "H 1.310 1.914 2.405", "H 0.316 -1.042 2.421", "H -0.012 -1.418 0.903", "H -1.635 -0.501 -3.011", "H 2.954 0.146 -2.037", "H 0.086 -2.656 -0.966"], "the reactants' complex": ["O -1.468 -1.988 -1.992", "Sn -0.387 -2.151 -0.263", "O -1.611 -3.327 0.832", "O 1.090 -0.851 -1.170", "O -1.475 -0.401 0.329", "Ga -1.530 1.352 -0.469", "O -2.966 2.495 -0.461", "O -0.824 2.009 1.372", "O 0.128 1.610 -1.316", "O 3.140 0.014 0.230", "P 2.579 1.141 1.053", "O 1.414 0.759 1.949", "O 3.690 1.776 2.009", "O 2.158 2.368 0.137", "O 0.903 -3.623 -0.748", "O 0.757 -1.735 1.588", "O -2.281 0.465 -2.185", "H -0.988 -2.352 -2.753", "H -2.455 -2.883 1.009", "H 4.548 1.938 1.581", "H -2.977 3.054 0.329", "H 0.038 1.561 1.641", "H -0.666 2.965 1.425", "H 0.047 1.946 -2.222", "H 1.926 -0.664 -0.637", "H -3.251 0.482 -2.229", "H 1.376 2.147 -0.472", "H 0.575 -4.477 -0.424", "H 0.991 -0.763 1.770", "H 0.730 0.067 -1.367", "H -1.515 -0.347 1.298", "H 0.310 -2.075 2.381", "H -2.006 -0.513 -2.224"], "saddle 1": ["O 0.188 -0.648 -3.653", "Sn 0.363 0.482 -1.990", "O 2.355 0.210 -1.590", "O -1.810 0.773 -1.829", "O -0.060 -1.208 -0.744", "Ga -1.254 -1.466 0.713", "O -1.448 -3.135 1.409", "O -2.784 -0.913 -0.203", "O -1.103 -0.061 2.049", "O 3.233 -0.601 0.677", "P 2.141 -0.756 1.809", "O 1.405 0.560 2.009", "O 1.236 -1.930 1.555", "O 3.022 -0.967 3.129", "O 0.451 2.157 -3.106", "O 0.395 1.695 -0.186", "O -2.004 2.217 0.957", "H 0.044 -1.577 -3.417", "H 2.794 -0.264 -2.314", "H -2.301 0.115 -1.198", "H -0.613 -3.404 1.821", "H -3.495 -0.593 0.370", "H -0.133 0.215 2.171", "H -1.565 0.766 1.740", "H 2.870 -0.298 -0.236", "H -2.138 3.015 1.493", "H 3.458 -1.834 3.189", "H 0.636 2.933 -2.556", "H -0.496 1.982 0.148", "H -2.247 0.729 -2.696", "H 0.774 -1.642 -0.487", "H 0.857 1.287 0.607", "H -2.770 2.162 0.361"], "intermediate 1": ["O -0.151 0.092 -3.700", "Sn 0.027 0.887 -1.855", "O 2.189 0.542 -1.827", "O -1.966 1.001 -1.325", "O -0.003 -1.059 -0.983", "Ga -0.649 -1.753 0.703", "O -1.295 -3.446 0.978", "O -2.496 -1.190 -0.012", "O -0.837 -0.382 2.107", "O 3.090 -0.880 0.077", "P 2.305 -1.008 1.362", "O 1.701 0.306 1.863", "O 1.186 -2.082 1.301", "O 3.373 -1.550 2.438", "O 0.295 2.710 -2.670", "O 0.465 1.756 0.099", "O -2.011 1.844 1.218", "H -0.389 -0.847 -3.649", "H 2.708 1.362 -1.875", "H -2.525 1.240 -2.081", "H -0.606 -4.009 1.360", "H -3.178 -1.048 0.664", "H 0.089 -0.021 2.245", "H -1.400 0.405 1.862", "H 2.564 -0.016 -1.038", "H -2.297 1.688 0.285", "H 2.996 -1.707 3.320", "H 0.426 3.381 -1.983", "H -0.355 1.997 0.597", "H -2.430 -0.339 -0.552", "H 0.759 -1.583 -1.280", "H 1.016 1.199 0.745", "H -2.600 2.508 1.607"], "held point 1": ["O -2.474 1.133 -1.012", "Sn -2.776 -0.677 -0.179", "O -2.941 0.505 1.681", "O -4.704 -1.119 0.027", "O -1.596 -1.832 0.950", "Ga 0.846 0.632 1.195", "O 1.506 -0.697 2.269", "O 2.269 1.921 0.974", "O -0.609 1.553 1.847", "O 0.103 -0.732 -2.847", "P 0.750 0.419 -1.985", "O 2.114 0.734 -2.490", "O 0.670 -0.069 -0.520", "O -0.185 1.689 -2.103", "O -2.240 -1.476 -1.986", "O 3.747 -1.514 0.892", "O 3.969 0.836 -0.499", "H -1.100 1.526 -1.691", "H -2.022 0.937 1.839", "H -5.010 -1.684 -0.702", "H 0.858 -1.408 2.396", "H 2.640 2.286 1.795", "H -0.684 2.433 1.447", "H -3.154 -0.016 2.473", "H -0.816 -1.042 -2.529", "H 3.387 0.755 -1.298", "H 3.511 -2.267 0.330", "H -2.256 -2.447 -1.964", "H 3.967 -0.065 -0.083", "H 3.058 1.533 0.386", "H -1.038 -2.395 0.389", "H 2.927 -1.311 1.409", "H -2.720 1.855 -0.411"], "the products' complex": ["O 1.929 2.024 1.705", "Sn -0.197 1.714 1.283", "O -2.221 1.146 0.674", "O -0.664 1.521 3.233", "O 0.331 1.768 -0.682", "Ga 0.536 -1.712 -1.982", "O 1.808 -1.253 -0.708", "O 1.060 -2.509 -3.529", "O -0.425 -0.053 -2.248", "O -1.544 -2.151 1.142", "P -1.979 -2.219 -0.298", "O -3.118 -3.346 -0.359", "O -0.842 -2.740 -1.238", "O -2.517 -0.902 -0.858", "O -0.619 3.686 1.259", "O 0.341 -0.366 1.290", "O 3.433 0.834 -0.038", "H 2.552 1.569 1.034", "H -2.834 1.046 1.422", "H -0.506 0.615 3.542", "H 2.352 -2.015 -0.452", "H 1.915 -2.174 -3.839", "H -0.083 0.718 -1.640", "H 2.207 1.742 2.593", "H -2.345 0.322 0.078", "H 2.863 0.109 -0.400", "H -1.343 -0.237 -1.893", "H -0.922 3.986 2.130", "H 0.964 -0.680 0.563", "H 0.181 2.650 -1.058", "H -3.502 -3.480 -1.242", "H -0.422 -1.037 1.303", "H 3.611 1.422 -0.788"]}, "notes_on_the_results": {"doubts": ["The highest point of the climb is held point 1, and no saddle, so the barrier is only a rough one."]}, "run_times": ["search by a learned potential (OrbMol-v2) plus a model of solvation (33 atoms): 1,223 s on 32 vCPUs (AMD EPYC).", "convergence of saddles, with the descents to their ends, by B3LYP-D4 in C-PCM water, in PySCF, 2 runs (33 atoms): 1,308 to 1,514 s each on 16 vCPUs (AMD EPYC).", "relaxation of the lowest candidates by B3LYP-D4 in C-PCM water, in PySCF, 5 runs (33 atoms): 601 to 1,274 s each on 16 vCPUs (AMD EPYC, Intel Xeon).", "search by a learned potential (OrbMol-v2) plus a model of solvation, 7 runs (15 to 33 atoms): 152 to 1,203 s each on 16 vCPUs (AMD EPYC, Intel Xeon).", "vibrations by B3LYP-D4 in C-PCM water, in PySCF, 12 runs (33 atoms): 773 to 1,090 s each on 32 vCPUs (AMD EPYC, Intel Xeon).", "def2-TZVPD single points in PySCF, in four functionals in SMD water, and in ωB97M-V also in C-PCM and a vacuum, 7 runs (33 atoms): 708 to 1,422 s each on 16 vCPUs (AMD EPYC, Intel Xeon).", "relaxed scan of a bond by B3LYP-D4 in C-PCM water, in PySCF (33 atoms): 4,004 s on 16 vCPUs (AMD EPYC).", "relaxation of the lowest candidates by B3LYP-D4 in C-PCM water, in PySCF, 2 runs (15 to 16 atoms): 330 to 332 s each on 8 vCPUs (AMD EPYC).", "vibrations by B3LYP-D4 in C-PCM water, in PySCF, 4 runs (15 to 17 atoms): 212 to 358 s each on 16 vCPUs (AMD EPYC, Intel Xeon).", "relaxation of the lowest candidates by B3LYP-D4 in C-PCM water, in PySCF, 4 runs (8 to 17 atoms): 66 to 276 s each on 4 vCPUs (AMD EPYC, Intel Xeon).", "def2-TZVPD single points in PySCF, in four functionals in SMD water, and in ωB97M-V also in C-PCM and a vacuum, 6 runs (8 to 17 atoms): 89 to 539 s each on 4 vCPUs (AMD EPYC, Intel Xeon).", "search by a learned potential (OrbMol-v2) plus a model of solvation, 2 runs (8 to 9 atoms): 143 to 161 s each on 4 vCPUs (AMD EPYC).", "vibrations by B3LYP-D4 in C-PCM water, in PySCF, 2 runs (8 to 9 atoms): 79 to 149 s each on 4 vCPUs (AMD EPYC, Intel Xeon)."]}